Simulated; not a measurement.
{"formula": "Ni3Pt4", "space_group": "R3", "property": "magnetic moments under pressure", "method": {"name": "r²SCAN, from cells of slightly less and more volume with the shape and atoms relaxed, at 0 K", "program": "dft", "known_error": "In our tests of r²SCAN on three strongly magnetic metals, the net moment's fall with pressure was within 12% of the measured one in two of them, but three times too small in YFe₂, and in 29 crystals whose d ln m/d ln V was 1 or more, another meta-GGA found no magnetic order in half, and typically differed by a factor of two in the rest."}, "notes": ["The values leave out spin–orbit coupling.", "The remaining notes are on the crystal's structure and ground state.", "r²SCAN can give a metal moments that are too large, or that the real one lacks, and can choose the wrong order."], "values": {"log_moment_slope_with_log_volume": 0.53, "hydrostatic_bulk_modulus_GPa": 217}, "structure": {"cell": {"a": 7.074, "c": 6.581}, "sites": [["Ni", "9b", 0.0479, 0.2365, 0], ["Pt", "3a", 0, 0, 0.3213], ["Pt", "9b", 0.138, 0.7096, 0.3382]], "relaxed_in": "r²SCAN", "starting_structure": "a calculated one from the Alexandria database"}, "ground_state": {"method": "r²SCAN", "program": "dft", "energy_above_hull_meV_per_atom": 47, "magnetic_order": "ferromagnetic"}, "notes_on_the_results": {"notes": ["With 2% less and more volume (steps of 0.02 in ln V), and the shape and atoms relaxed, in the same magnetic order, the pressure changes by +4.52 and −4.15 GPa, which is a bulk modulus of 217 GPa. Each 1% of volume changes a by 0.31% and c by 0.38%.", "The integral of the spin density's size, which is 0.69 μB per atom, changes by −1.06% when squeezed and by +1.04% when stretched, so d ln m/d ln V is 0.53. The net moment changes by −0.033 and +0.032 μB per formula unit."]}, "run_times": {"this_property": ["r²SCAN relaxation in a fixed cell, 11 runs (7 atoms, 1,134 k-points, spin-polarised): from 2.5 min (3 steps) to 5.6 min (5 steps) on 16 vCPUs (AMD EPYC), summing to 44 min."]}}